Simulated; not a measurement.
{"formula": "CoPt12Ga3", "space_group": "P4/mmm", "property": "magnetocrystalline anisotropy and orbital moments", "method": {"name": "r²SCAN with spin–orbit coupling, in the projected form, by second variation, summed by tetrahedra", "program": "dft", "known_error": "On 20 ferromagnetic metals in our tests, given their measured structures and orders, it had the measured easy direction for 16 and the anisotropy constant within a factor of two for 10, but another order can reverse its sign. r²SCAN has no unique form for spins that can tilt. On 60 random magnets with small cells, in the DFT code but with smearing, older PAW data and coarser k-meshes, the spin–orbit part in its multicollinear form, which we trust less, differed from the projected form's by a median of 21%, and had the other sign for 6. In the projected form, second variation came within 10% of self-consistent runs for 56 of the 58 of those that had both."}, "notes": ["With so heavy an element, second variation can be a third off a self-consistent result.", "The anisotropy is for 0 K, and includes the dipolar energy. We haven't tested the orbital moments against measurements.", "An element's sites are numbered as they come in the structure.", "The remaining notes are on the crystal's structure and ground state.", "r²SCAN puts the magnetic metals Cr, Fe and Co too low in energy beside many of their compounds, so one that has been made can seem unstable, most of all where that element is among its competing phases.", "r²SCAN can give a metal moments that are too large, or that the real one lacks, and can choose the wrong order."], "caution": "The crystal's structure or ground state is in some doubt; see the notes after the results.", "structure": {"cell": {"a": 3.897, "c": 15.62}, "sites": [["Co", "1a", 0, 0, 0], ["Pt", "1c", 0.5, 0.5, 0], ["Pt", "1d", 0.5, 0.5, 0.5], ["Pt", "2h", 0.5, 0.5, 0.2489], ["Pt", "4i", 0, 0.5, 0.1228], ["Pt", "4i", 0, 0.5, 0.3745], ["Ga", "1b", 0, 0, 0.5], ["Ga", "2g", 0, 0, 0.2502]], "relaxed_in": "r²SCAN", "starting_structure": "a calculated one from the Alexandria database"}, "values": {"anisotropy_constant_MJ_per_m3": 0.25, "anisotropy_energy_meV_per_magnetic_atom": 0.37, "easy_axis": "c", "direction_is_clear_of_the_k_point_error": true, "spin_magnetisation_T": 0.18, "orbital_moments_μB": {"spins along c": {"Co": 0.052, "Pt1": 0.081, "Pt2": 0.002, "Pt3": 0.013, "Pt4": 0.027, "Pt5": 0.0}, "spins along a": {"Co": 0.046, "Pt1": 0.041, "Pt2": 0.005, "Pt3": 0.013, "Pt4": 0.03, "Pt5": 0.004}}}, "ground_state": {"method": "r²SCAN", "program": "dft", "energy_above_hull_meV_per_atom": 21, "magnetic_order": "ferromagnetic", "kind_of_order_is_decided_in_this_method": false}, "notes_on_the_results": {"notes": ["Spin–orbit coupling is added to the collinear state by second variation. In r²SCAN the spin moments within atomic spheres are Co 2.41, Pt1 0.22, Pt3 0.08, Pt4 0.19, Pt5 0.04 μB.", "The easy axis is c. Spins at right angles to it, along a, cost 0.369 meV per magnetic atom more, so K = 0.249 MJ/m³, to within about 0.121 from the k-points and how they are summed.", "In meV per magnetic atom, the energy along a less that along c is made of +0.76 from spin–orbit coupling in second variation with smearing, −0.36 from removing the smearing and −0.03 from the dipolar fields between the atoms (without a sample's shape). Half the change in each element's spin–orbit energy is Co +0.03, Pt +0.80, Ga −0.01. That splits what two elements cause together equally between them, and would add up to the first part if second order were exact.", "Orbital moments are means over a site's atoms, projected on orthogonalised (Löwdin) atomic orbitals, in second variation, and positive where parallel to the atom's spin.", "The anisotropy field 2|K|/M would be 3.53 T and the hardness 3.16, but no field, magnetic hardness or energy product is given as a value where μ₀M is under 0.2 T.", "The dipolar part is summed over the spin density of the run without spin–orbit coupling. It leaves out each atom's field on itself, taking an atom to be all the points that lie nearest to it.", "In its projected form, r²SCAN sees the spin density only along the direction that is being tested, so a tilt of the spins away from that direction has no exchange field.", "The finest k-mesh has 5,400 points. The directions' energies are summed on it by tetrahedra, which have no smearing but converge more slowly with the k-mesh. The density, the spin and orbital moments and the elements' shares have a Gaussian smearing of 0.1 eV. The PAW data and the cutoff, of 627 eV, are the defaults of the DFT code.", "The remaining notes are on the crystal's structure and ground state.", "The magnetic order is undecided, since the lowest states are too close to rank with confidence."]}, "run_times": {"this_property": ["r²SCAN single point (16 atoms, 200 k-points, spin-polarised): 56 s on 8 vCPUs (Intel Xeon).", "NumPy and SciPy, dipolar sum over the spin density: 11 s on 8 vCPUs (Intel Xeon).", "r²SCAN single point with force-theorem magnetic anisotropy, continued from the converged state, 2 runs (16 atoms, 200 k-points, spin-polarised): 12 min (1,600-point k-mesh for the non-self-consistent bands) and 21 min (5,400-point k-mesh for the non-self-consistent bands) on 8 vCPUs (Intel Xeon).", "Together these used 4.6 vCPU-hours."]}}